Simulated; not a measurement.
{"material": "amorphous Hf₀.₆Zr₀.₄O₂ on GaN", "family": "amorphous insulators on GaN and silicon carbide", "design": {"channel": "GaN", "host": "Hf", "guest": "Zr", "share": 0.4, "nitrogen": 0}, "what": "one periodic stack of amorphous Hf₀.₆Zr₀.₄O₂ and GaN(0001), with two interfaces", "formula": "Ga120Hf21Zr14H18N120O79", "method": "Quenched from the melt with the learned potential PET-MAD, and partly relaxed in r²SCAN with the channel's inner planes held. The barriers use this stack's line-up, HSE06 edges for the channel, and dielectric-dependent PBE0 edges for the vibrating glass. The channel is two mirrored halves, whose backs are capped with hydrogen and face each other across a gap.", "check_against_measurements": {"summary": "Barriers for holes were compared with 18 photoemission values from three groups, mostly of simple oxides on GaN. A change of insulator within one group's values was 0.63 eV off, against 1.03 eV for predicting no change, but among the metal oxides alone it was hardly better than predicting no change. Barriers for electrons failed the same check (1.6 eV off, no better than no change), and oxynitrides, the interface's own dipole and the other properties are unchecked.", "properties": {"barrier for holes": {"bar": "missed, with an error in a change of 0.63 eV, where 0.5 was allowed and predicting no change gives 1.03", "least_change_taken_as_resolved": "0.65 eV"}}, "failed": {"barrier for electrons": "an error in a change of 1.63 eV, against a bar of 0.50 and 1.60 for predicting no change"}}, "known_limit": "Against 12 measured cases on GaN and SiC, ten of this method's conduction edges were within about 0.8 eV, as often high as low. MgO's was about 3 eV too low, and that of an oxide of Al and Ti 1.5 eV too high. So a change in the barrier for electrons between insulators was no better than predicting none.", "caveats": ["By our own rule, a cell is partly crystallised if its cations' strongest Bragg peak is over half a perfect crystal's. Glassy ones have 0.15 to 0.4 of it, and some lie between.", "The hybrid's gaps of these glasses can miss those of real films by about 2 eV either way. Silica's is 9.9 eV against a measured 8.9 (Afanas'ev and Stesmans, 2000), and MgO's barriers on GaN are 2.3 eV for holes and 0.1 for electrons, against a measured 1.2 and 2.8 (Supardan and colleagues, 2019)."], "against_photoemission": "This very pair wasn't compared. In the check's HfO₂ on GaN, the barrier for holes is 0.31 eV above the median of 2 series of measurements (whose values span 1.3 eV). This design may miss by another amount.", "quench_ps": 13.8, "partly_crystallised": false, "strongest_bragg_peak_of_the_cations": 0.332, "barriers_ev": {"electrons": 1.664, "holes": 0.98}, "r2scan_gap_at_one_k_point_ev": 2.249, "largest_force_left_ev_angstrom": 0.058, "structure_from_learned_potential": {"lattice_angstrom": [[9.567, 5.524, 0.0], [-9.567, 5.524, 0.0], [0.0, 0.0, 44.381]], "sites_fractional": [["Ga", 0.9965, 0.4987, 0.634], ["Ga", 0.1617, 0.8292, 0.631], ["Ga", 0.9964, 0.0029, 0.6319], ["Ga", 0.1637, 0.3331, 0.6303], ["Ga", 0.3341, 0.6677, 0.6315], ["Ga", 0.3317, 0.165, 0.634], ["Ga", 0.4945, 0.4973, 0.6306], ["Ga", 0.6674, 0.8307, 0.6311], ["Ga", 0.4942, 0.0011, 0.6306], ["Ga", 0.6668, 0.3384, 0.6322], ["Ga", 0.83, 0.6677, 0.6339], ["Ga", 0.8297, 0.1671, 0.6332], ["N", 0.164, 0.6617, 0.6176], ["N", 0.3272, 0.9978, 0.6174], ["N", 0.1667, 0.1663, 0.6182], ["N", 0.3302, 0.4984, 0.6165], ["N", 0.5017, 0.8363, 0.6177], ["N", 0.497, 0.3308, 0.6179], ["N", 0.6632, 0.6638, 0.6175], ["N", 0.8298, 0.0022, 0.6173], ["N", 0.6648, 0.1695, 0.6183], ["N", 0.8344, 0.5046, 0.6182], ["N", 0.9949, 0.8343, 0.6184], ["N", 0.9948, 0.3323, 0.6182], ["Ga", 0.1661, 0.6653, 0.5738], ["Ga", 0.3323, 0.9999, 0.5736], ["Ga", 0.1672, 0.1663, 0.5739], ["Ga", 0.3331, 0.5, 0.5731], ["Ga", 0.5004, 0.8336, 0.5737], ["Ga", 0.4995, 0.3325, 0.5739], ["Ga", 0.6668, 0.6663, 0.5736], ["Ga", 0.833, 0.0007, 0.5736], ["Ga", 0.667, 0.1674, 0.574], ["Ga", 0.834, 0.5012, 0.5742], ["Ga", 0.9988, 0.8332, 0.5741], ["Ga", 0.9989, 0.3335, 0.574], ["N", 0.0, 0.5, 0.5593], ["N", 0.1667, 0.8333, 0.5593], ["N", 0.0, 0.0, 0.5593], ["N", 0.1667, 0.3333, 0.5593], ["N", 0.3333, 0.6667, 0.5593], ["N", 0.3333, 0.1667, 0.5593], ["N", 0.5, 0.5, 0.5593], ["N", 0.6667, 0.8333, 0.5593], ["N", 0.5, 0.0, 0.5593], ["N", 0.6667, 0.3333, 0.5593], ["N", 0.8333, 0.6667, 0.5593], ["N", 0.8333, 0.1667, 0.5593], ["Ga", 0.0, 0.5, 0.5152], ["Ga", 0.1667, 0.8333, 0.5152], ["Ga", 0.0, 0.0, 0.5152], ["Ga", 0.1667, 0.3333, 0.5152], ["Ga", 0.3333, 0.6667, 0.5152], ["Ga", 0.3333, 0.1667, 0.5152], ["Ga", 0.5, 0.5, 0.5152], ["Ga", 0.6667, 0.8333, 0.5152], ["Ga", 0.5, 0.0, 0.5152], ["Ga", 0.6667, 0.3333, 0.5152], ["Ga", 0.8333, 0.6667, 0.5152], ["Ga", 0.8333, 0.1667, 0.5152], ["N", 0.1667, 0.6667, 0.5007], ["N", 0.3333, 1.0, 0.5007], ["N", 0.1667, 0.1667, 0.5007], ["N", 0.3333, 0.5, 0.5007], ["N", 0.5, 0.8333, 0.5007], ["N", 0.5, 0.3333, 0.5007], ["N", 0.6667, 0.6667, 0.5007], ["N", 0.8333, 1.0, 0.5007], ["N", 0.6667, 0.1667, 0.5007], ["N", 0.8333, 0.5, 0.5007], ["N", 0.0, 0.8333, 0.5007], ["N", 1.0, 0.3333, 0.5007], ["Ga", 0.1667, 0.6667, 0.4566], ["Ga", 0.3333, 1.0, 0.4566], ["Ga", 0.1667, 0.1667, 0.4566], ["Ga", 0.3333, 0.5, 0.4566], ["Ga", 0.5, 0.8333, 0.4566], ["Ga", 0.5, 0.3333, 0.4566], ["Ga", 0.6667, 0.6667, 0.4566], ["Ga", 0.8333, 1.0, 0.4566], ["Ga", 0.6667, 0.1667, 0.4566], ["Ga", 0.8333, 0.5, 0.4566], ["Ga", 0.0, 0.8333, 0.4566], ["Ga", 1.0, 0.3333, 0.4566], ["N", 0.0, 0.5, 0.4422], ["N", 0.1667, 0.8333, 0.4422], ["N", 0.0, 0.0, 0.4422], ["N", 0.1667, 0.3333, 0.4422], ["N", 0.3333, 0.6667, 0.4422], ["N", 0.3333, 0.1667, 0.4422], ["N", 0.5, 0.5, 0.4422], ["N", 0.6667, 0.8333, 0.4422], ["N", 0.5, 0.0, 0.4422], ["N", 0.6667, 0.3333, 0.4422], ["N", 0.8333, 0.6667, 0.4422], ["N", 0.8333, 0.1667, 0.4422], ["Ga", 0.0, 0.5, 0.3981], ["Ga", 0.1667, 0.8333, 0.3981], ["Ga", 0.0, 0.0, 0.3981], ["Ga", 0.1667, 0.3333, 0.3981], ["Ga", 0.3333, 0.6667, 0.3981], ["Ga", 0.3333, 0.1667, 0.3981], ["Ga", 0.5, 0.5, 0.3981], ["Ga", 0.6667, 0.8333, 0.3981], ["Ga", 0.5, 0.0, 0.3981], ["Ga", 0.6667, 0.3333, 0.3981], ["Ga", 0.8333, 0.6667, 0.3981], ["Ga", 0.8333, 0.1667, 0.3981], ["N", 0.1667, 0.6667, 0.3837], ["N", 0.3333, 1.0, 0.3837], ["N", 0.1667, 0.1667, 0.3837], ["N", 0.3333, 0.5, 0.3837], ["N", 0.5, 0.8333, 0.3837], ["N", 0.5, 0.3333, 0.3837], ["N", 0.6667, 0.6667, 0.3837], ["N", 0.8333, 1.0, 0.3837], ["N", 0.6667, 0.1667, 0.3837], ["N", 0.8333, 0.5, 0.3837], ["N", 0.0, 0.8333, 0.3837], ["N", 1.0, 0.3333, 0.3837], ["H", 0.3333, 1.0, 0.3607], ["H", 0.1667, 0.1667, 0.3607], ["H", 0.3333, 0.5, 0.3607], ["H", 0.5, 0.8333, 0.3607], ["H", 0.6667, 0.6667, 0.3607], ["H", 0.6667, 0.1667, 0.3607], ["H", 0.8333, 0.5, 0.3607], ["H", 0.0, 0.8333, 0.3607], ["H", 1.0, 0.3333, 0.3607], ["Ga", 0.9999, 0.4979, 0.0005], ["Ga", 0.165, 0.8317, 0.0035], ["Ga", 0.0026, 0.0013, 0.0024], ["Ga", 0.1693, 0.3347, 0.9984], ["Ga", 0.3302, 0.6684, 0.998], ["Ga", 0.335, 0.1691, 0.0004], ["Ga", 0.5013, 0.4997, 0.9984], ["Ga", 0.6671, 0.8335, 0.0073], ["Ga", 0.5057, 0.0039, 0.003], ["Ga", 0.6689, 0.3327, 0.9998], ["Ga", 0.835, 0.6679, 0.0001], ["Ga", 0.8346, 0.1648, 0.999], ["N", 0.1667, 0.6649, 0.0155], ["N", 0.3353, 0.0016, 0.015], ["N", 0.1686, 0.1702, 0.015], ["N", 0.3365, 0.5042, 0.0129], ["N", 0.498, 0.8305, 0.0148], ["N", 0.5038, 0.3367, 0.0144], ["N", 0.6664, 0.6654, 0.0141], ["N", 0.8324, 0.9997, 0.0159], ["N", 0.6718, 0.1679, 0.0158], ["N", 0.8346, 0.5015, 0.0142], ["N", 0.9986, 0.8325, 0.0158], ["N", 0.0009, 0.3296, 0.0139], ["Ga", 0.1668, 0.6657, 0.0589], ["Ga", 0.3335, 0.001, 0.0589], ["Ga", 0.1676, 0.1682, 0.0586], ["Ga", 0.3337, 0.5006, 0.0574], ["Ga", 0.4978, 0.8322, 0.0594], ["Ga", 0.5009, 0.3339, 0.0582], ["Ga", 0.6664, 0.6645, 0.059], ["Ga", 0.8345, 0.0019, 0.0597], ["Ga", 0.6683, 0.1677, 0.0589], ["Ga", 0.8337, 0.4998, 0.0582], ["Ga", 0.9994, 0.8329, 0.0592], ["Ga", 0.0005, 0.3326, 0.058], ["N", 0.0, 0.5, 0.0729], ["N", 0.1667, 0.8333, 0.0729], ["N", 0.0, 0.0, 0.0729], ["N", 0.1667, 0.3333, 0.0729], ["N", 0.3333, 0.6667, 0.0729], ["N", 0.3333, 0.1667, 0.0729], ["N", 0.5, 0.5, 0.0729], ["N", 0.6667, 0.8333, 0.0729], ["N", 0.5, 0.0, 0.0729], ["N", 0.6667, 0.3333, 0.0729], ["N", 0.8333, 0.6667, 0.0729], ["N", 0.8333, 0.1667, 0.0729], ["Ga", 0.0, 0.5, 0.117], ["Ga", 0.1667, 0.8333, 0.117], ["Ga", 0.0, 0.0, 0.117], ["Ga", 0.1667, 0.3333, 0.117], ["Ga", 0.3333, 0.6667, 0.117], ["Ga", 0.3333, 0.1667, 0.117], ["Ga", 0.5, 0.5, 0.117], ["Ga", 0.6667, 0.8333, 0.117], ["Ga", 0.5, 0.0, 0.117], ["Ga", 0.6667, 0.3333, 0.117], ["Ga", 0.8333, 0.6667, 0.117], ["Ga", 0.8333, 0.1667, 0.117], ["N", 0.1667, 0.6667, 0.1315], ["N", 0.3333, 1.0, 0.1315], ["N", 0.1667, 0.1667, 0.1315], ["N", 0.3333, 0.5, 0.1315], ["N", 0.5, 0.8333, 0.1315], ["N", 0.5, 0.3333, 0.1315], ["N", 0.6667, 0.6667, 0.1315], ["N", 0.8333, 1.0, 0.1315], ["N", 0.6667, 0.1667, 0.1315], ["N", 0.8333, 0.5, 0.1315], ["N", 0.0, 0.8333, 0.1315], ["N", 1.0, 0.3333, 0.1315], ["Ga", 0.1667, 0.6667, 0.1756], ["Ga", 0.3333, 1.0, 0.1756], ["Ga", 0.1667, 0.1667, 0.1756], ["Ga", 0.3333, 0.5, 0.1756], ["Ga", 0.5, 0.8333, 0.1756], ["Ga", 0.5, 0.3333, 0.1756], ["Ga", 0.6667, 0.6667, 0.1756], ["Ga", 0.8333, 1.0, 0.1756], ["Ga", 0.6667, 0.1667, 0.1756], ["Ga", 0.8333, 0.5, 0.1756], ["Ga", 0.0, 0.8333, 0.1756], ["Ga", 1.0, 0.3333, 0.1756], ["N", 0.0, 0.5, 0.19], ["N", 0.1667, 0.8333, 0.19], ["N", 0.0, 0.0, 0.19], ["N", 0.1667, 0.3333, 0.19], ["N", 0.3333, 0.6667, 0.19], ["N", 0.3333, 0.1667, 0.19], ["N", 0.5, 0.5, 0.19], ["N", 0.6667, 0.8333, 0.19], ["N", 0.5, 0.0, 0.19], ["N", 0.6667, 0.3333, 0.19], ["N", 0.8333, 0.6667, 0.19], ["N", 0.8333, 0.1667, 0.19], ["Ga", 0.0, 0.5, 0.2341], ["Ga", 0.1667, 0.8333, 0.2341], ["Ga", 0.0, 0.0, 0.2341], ["Ga", 0.1667, 0.3333, 0.2341], ["Ga", 0.3333, 0.6667, 0.2341], ["Ga", 0.3333, 0.1667, 0.2341], ["Ga", 0.5, 0.5, 0.2341], ["Ga", 0.6667, 0.8333, 0.2341], ["Ga", 0.5, 0.0, 0.2341], ["Ga", 0.6667, 0.3333, 0.2341], ["Ga", 0.8333, 0.6667, 0.2341], ["Ga", 0.8333, 0.1667, 0.2341], ["N", 0.1667, 0.6667, 0.2485], ["N", 0.3333, 1.0, 0.2485], ["N", 0.1667, 0.1667, 0.2485], ["N", 0.3333, 0.5, 0.2485], ["N", 0.5, 0.8333, 0.2485], ["N", 0.5, 0.3333, 0.2485], ["N", 0.6667, 0.6667, 0.2485], ["N", 0.8333, 1.0, 0.2485], ["N", 0.6667, 0.1667, 0.2485], ["N", 0.8333, 0.5, 0.2485], ["N", 0.0, 0.8333, 0.2485], ["N", 1.0, 0.3333, 0.2485], ["H", 0.3333, 1.0, 0.2715], ["H", 0.1667, 0.1667, 0.2715], ["H", 0.3333, 0.5, 0.2715], ["H", 0.5, 0.8333, 0.2715], ["H", 0.6667, 0.6667, 0.2715], ["H", 0.6667, 0.1667, 0.2715], ["H", 0.8333, 0.5, 0.2715], ["H", 0.0, 0.8333, 0.2715], ["H", 1.0, 0.3333, 0.2715], ["O", 0.2469, 0.3808, 0.84], ["O", 0.0974, 0.5797, 0.8559], ["Zr", 0.4371, 0.4853, 0.8609], ["Hf", 0.6263, 0.9555, 0.6938], ["O", 0.6644, 0.5118, 0.7738], ["O", 0.0457, 0.0482, 0.7262], ["Zr", 0.7915, 0.2572, 0.8176], ["O", 0.3444, 0.1535, 0.6751], ["Hf", 0.572, 0.8432, 0.8934], ["Hf", 0.8642, 0.8602, 0.7043], ["Hf", 0.8722, 0.0049, 0.9298], ["O", 0.9823, 0.4172, 0.7919], ["Zr", 0.145, 0.9712, 0.7496], ["O", 0.3494, 0.1456, 0.7445], ["O", 0.2567, 0.7923, 0.8245], ["O", 0.526, 0.6182, 0.8222], ["O", 0.8301, 0.6729, 0.9584], ["O", 0.4799, 0.0744, 0.9126], ["O", 0.0377, 0.1345, 0.9018], ["O", 0.5158, 0.9969, 0.9617], ["O", 0.9183, 0.2348, 0.8463], ["Hf", 0.6485, 0.0031, 0.7603], ["O", 0.6855, 0.8096, 0.9314], ["O", 0.7292, 0.0412, 0.8024], ["Hf", 0.4308, 0.1047, 0.7065], ["Hf", 0.3119, 0.7588, 0.7521], ["Hf", 0.2649, 0.2234, 0.8129], ["O", 0.341, 0.0131, 0.8596], ["O", 0.5002, 0.8459, 0.7278], ["O", 0.4735, 0.5286, 0.7277], ["O", 0.9335, 0.8575, 0.773], ["O", 0.9765, 0.0174, 0.6728], ["O", 0.3341, 0.1929, 0.9602], ["Hf", 0.5065, 0.5793, 0.773], ["Zr", 0.3459, 0.3305, 0.9312], ["Hf", 0.5312, 0.2936, 0.7691], ["O", 0.4185, 0.1573, 0.8029], ["O", 0.5819, 0.6699, 0.8842], ["O", 0.668, 0.2193, 0.7783], ["Zr", 0.7959, 0.327, 0.7062], ["O", 0.9995, 0.7921, 0.7232], ["Hf", 0.6349, 0.5133, 0.7013], ["O", 0.9827, 0.9997, 0.9627], ["O", 0.8186, 0.132, 0.9576], ["O", 0.5418, 0.8792, 0.8501], ["O", 0.9481, 0.8767, 0.9094], ["O", 0.8216, 0.166, 0.6766], ["O", 0.4811, 0.4851, 0.6727], ["Zr", 0.9003, 0.4685, 0.8827], ["O", 0.1217, 0.2467, 0.7877], ["O", 0.4954, 0.0063, 0.6727], ["O", 0.826, 0.8735, 0.8371], ["Zr", 0.5025, 0.2144, 0.8783], ["O", 0.1376, 0.7884, 0.6707], ["O", 0.8663, 0.5169, 0.7273], ["O", 0.5265, 0.422, 0.9009], ["O", 0.2057, 0.5986, 0.7209], ["O", 0.5862, 0.3248, 0.7236], ["Zr", 0.1594, 0.5085, 0.9314], ["O", 0.1662, 0.0185, 0.795], ["Hf", 0.9904, 0.883, 0.8184], ["O", 0.4425, 0.3181, 0.8464], ["O", 0.0202, 0.4919, 0.9601], ["O", 0.6342, 0.1197, 0.7221], ["O", 0.7829, 0.9833, 0.7249], ["Zr", 0.0522, 0.6029, 0.8126], ["Hf", 0.651, 0.8366, 0.8203], ["O", 0.0053, 0.3736, 0.9011], ["O", 0.6812, 0.3648, 0.6737], ["O", 0.1908, 0.3354, 0.7264], ["O", 0.8422, 0.4414, 0.8391], ["Zr", 0.1197, 0.3869, 0.7634], ["Zr", 0.0677, 0.6598, 0.7032], ["O", 0.8295, 0.5921, 0.9037], ["O", 0.3595, 0.6607, 0.6716], ["O", 0.3709, 0.79, 0.9005], ["O", 0.4537, 0.9232, 0.7795], ["Hf", 0.1262, 0.0156, 0.8851], ["O", 0.3117, 0.5806, 0.7727], ["O", 0.2818, 0.443, 0.8984], ["O", 0.9213, 0.6745, 0.8074], ["O", 0.1096, 0.0993, 0.8458], ["O", 0.3059, 0.1841, 0.8982], ["O", 0.1603, 0.8286, 0.962], ["O", 0.318, 0.6937, 0.9562], ["O", 0.8055, 0.6704, 0.6759], ["Hf", 0.6733, 0.1677, 0.9329], ["O", 0.4037, 0.3733, 0.7841], ["O", 0.6067, 0.1656, 0.8433], ["O", 0.1118, 0.7045, 0.7675], ["O", 0.6164, 0.7975, 0.7758], ["O", 0.1968, 0.8986, 0.9084], ["Hf", 0.8661, 0.6586, 0.7603], ["O", 0.7109, 0.3005, 0.8966], ["Zr", 0.0827, 0.2841, 0.8696], ["Hf", 0.3409, 0.8876, 0.9371], ["Hf", 0.2134, 0.7855, 0.8697], ["O", 0.1597, 0.3368, 0.6721], ["O", 0.972, 0.481, 0.6766], ["Hf", 0.9986, 0.7456, 0.9296], ["O", 0.9401, 0.2893, 0.7307], ["O", 0.5147, 0.5054, 0.9558], ["O", 0.2791, 0.9036, 0.7263], ["O", 0.0627, 0.8326, 0.8571], ["O", 0.0856, 0.6403, 0.9085], ["O", 0.6789, 0.3081, 0.96], ["O", 0.7346, 0.6852, 0.7299], ["Hf", 0.3201, 0.5015, 0.6974], ["Hf", 0.0163, 0.1915, 0.7025], ["O", 0.7208, 0.0337, 0.9046], ["Zr", 0.4389, 0.0044, 0.8212], ["Zr", 0.6673, 0.6128, 0.9228], ["O", 0.6909, 0.838, 0.6734], ["O", 0.2008, 0.37, 0.9566]]}, "structure_after_r2scan": {"lattice_angstrom": [[9.567, 5.524, 0.0], [-9.567, 5.524, 0.0], [0.0, 0.0, 44.381]], "sites_fractional": [["Ga", 0.9983, 0.498, 0.6341], ["Ga", 0.1638, 0.8293, 0.6316], ["Ga", 0.9994, 0.0039, 0.6316], ["Ga", 0.1676, 0.3357, 0.6299], ["Ga", 0.3412, 0.6719, 0.6325], ["Ga", 0.3338, 0.1644, 0.634], ["Ga", 0.4986, 0.4982, 0.6313], ["Ga", 0.6721, 0.8326, 0.6295], ["Ga", 0.496, 0.0015, 0.6302], ["Ga", 0.669, 0.3377, 0.6319], ["Ga", 0.8314, 0.6665, 0.6334], ["Ga", 0.8332, 0.1686, 0.6333], ["N", 0.1689, 0.6622, 0.6184], ["N", 0.3285, 0.9974, 0.6172], ["N", 0.1698, 0.1682, 0.6181], ["N", 0.3351, 0.5028, 0.6173], ["N", 0.5049, 0.8376, 0.6172], ["N", 0.499, 0.3311, 0.618], ["N", 0.6656, 0.6634, 0.6169], ["N", 0.8338, 0.0047, 0.6168], ["N", 0.6669, 0.1689, 0.6183], ["N", 0.8366, 0.504, 0.6179], ["N", 0.9972, 0.8344, 0.6184], ["N", 0.9984, 0.3335, 0.6178], ["Ga", 0.1667, 0.6652, 0.5743], ["Ga", 0.3322, 0.9999, 0.5736], ["Ga", 0.1676, 0.1666, 0.574], ["Ga", 0.3339, 0.5009, 0.5735], ["Ga", 0.5004, 0.8337, 0.5734], ["Ga", 0.4996, 0.3325, 0.574], ["Ga", 0.6668, 0.6657, 0.5734], ["Ga", 0.8337, 0.0015, 0.5734], ["Ga", 0.6674, 0.1673, 0.574], ["Ga", 0.8343, 0.5011, 0.5741], ["Ga", 0.9991, 0.8331, 0.5742], ["Ga", 0.9992, 0.3337, 0.5739], ["N", 0.0, 0.5, 0.5593], ["N", 0.1667, 0.8333, 0.5593], ["N", 0.0, 0.0, 0.5593], ["N", 0.1667, 0.3333, 0.5593], ["N", 0.3333, 0.6667, 0.5593], ["N", 0.3333, 0.1667, 0.5593], ["N", 0.5, 0.5, 0.5593], ["N", 0.6667, 0.8333, 0.5593], ["N", 0.5, 0.0, 0.5593], ["N", 0.6667, 0.3333, 0.5593], ["N", 0.8333, 0.6667, 0.5593], ["N", 0.8333, 0.1667, 0.5593], ["Ga", 0.0, 0.5, 0.5152], ["Ga", 0.1667, 0.8333, 0.5152], ["Ga", 0.0, 0.0, 0.5152], ["Ga", 0.1667, 0.3333, 0.5152], ["Ga", 0.3333, 0.6667, 0.5152], ["Ga", 0.3333, 0.1667, 0.5152], ["Ga", 0.5, 0.5, 0.5152], ["Ga", 0.6667, 0.8333, 0.5152], ["Ga", 0.5, 0.0, 0.5152], ["Ga", 0.6667, 0.3333, 0.5152], ["Ga", 0.8333, 0.6667, 0.5152], ["Ga", 0.8333, 0.1667, 0.5152], ["N", 0.1667, 0.6667, 0.5007], ["N", 0.3333, 1.0, 0.5007], ["N", 0.1667, 0.1667, 0.5007], ["N", 0.3333, 0.5, 0.5007], ["N", 0.5, 0.8333, 0.5007], ["N", 0.5, 0.3333, 0.5007], ["N", 0.6667, 0.6667, 0.5007], ["N", 0.8333, 1.0, 0.5007], ["N", 0.6667, 0.1667, 0.5007], ["N", 0.8333, 0.5, 0.5007], ["N", 0.0, 0.8333, 0.5007], ["N", 1.0, 0.3333, 0.5007], ["Ga", 0.1667, 0.6667, 0.4566], ["Ga", 0.3333, 1.0, 0.4566], ["Ga", 0.1667, 0.1667, 0.4566], ["Ga", 0.3333, 0.5, 0.4566], ["Ga", 0.5, 0.8333, 0.4566], ["Ga", 0.5, 0.3333, 0.4566], ["Ga", 0.6667, 0.6667, 0.4566], ["Ga", 0.8333, 1.0, 0.4566], ["Ga", 0.6667, 0.1667, 0.4566], ["Ga", 0.8333, 0.5, 0.4566], ["Ga", 0.0, 0.8333, 0.4566], ["Ga", 1.0, 0.3333, 0.4566], ["N", 0.0, 0.5, 0.4422], ["N", 0.1667, 0.8333, 0.4422], ["N", 0.0, 0.0, 0.4422], ["N", 0.1667, 0.3333, 0.4422], ["N", 0.3333, 0.6667, 0.4422], ["N", 0.3333, 0.1667, 0.4422], ["N", 0.5, 0.5, 0.4422], ["N", 0.6667, 0.8333, 0.4422], ["N", 0.5, 0.0, 0.4422], ["N", 0.6667, 0.3333, 0.4422], ["N", 0.8333, 0.6667, 0.4422], ["N", 0.8333, 0.1667, 0.4422], ["Ga", 0.0, 0.5, 0.3981], ["Ga", 0.1667, 0.8333, 0.3981], ["Ga", 0.0, 0.0, 0.3981], ["Ga", 0.1667, 0.3333, 0.3981], ["Ga", 0.3333, 0.6667, 0.3981], ["Ga", 0.3333, 0.1667, 0.3981], ["Ga", 0.5, 0.5, 0.3981], ["Ga", 0.6667, 0.8333, 0.3981], ["Ga", 0.5, 0.0, 0.3981], ["Ga", 0.6667, 0.3333, 0.3981], ["Ga", 0.8333, 0.6667, 0.3981], ["Ga", 0.8333, 0.1667, 0.3981], ["N", 0.1667, 0.6667, 0.3837], ["N", 0.3333, 1.0, 0.3837], ["N", 0.1667, 0.1667, 0.3837], ["N", 0.3333, 0.5, 0.3837], ["N", 0.5, 0.8333, 0.3837], ["N", 0.5, 0.3333, 0.3837], ["N", 0.6667, 0.6667, 0.3837], ["N", 0.8333, 1.0, 0.3837], ["N", 0.6667, 0.1667, 0.3837], ["N", 0.8333, 0.5, 0.3837], ["N", 0.0, 0.8333, 0.3837], ["N", 1.0, 0.3333, 0.3837], ["H", 0.3333, 1.0, 0.3607], ["H", 0.1667, 0.1667, 0.3607], ["H", 0.3333, 0.5, 0.3607], ["H", 0.5, 0.8333, 0.3607], ["H", 0.6667, 0.6667, 0.3607], ["H", 0.6667, 0.1667, 0.3607], ["H", 0.8333, 0.5, 0.3607], ["H", 0.0, 0.8333, 0.3607], ["H", 1.0, 0.3333, 0.3607], ["Ga", 0.9994, 0.4975, 0.0], ["Ga", 0.1635, 0.8311, 0.003], ["Ga", 0.0016, 0.0012, 0.002], ["Ga", 0.1682, 0.3344, 0.9981], ["Ga", 0.3292, 0.668, 0.9975], ["Ga", 0.3339, 0.1686, 0.9998], ["Ga", 0.5, 0.4988, 0.9978], ["Ga", 0.6666, 0.8333, 0.0061], ["Ga", 0.5043, 0.0032, 0.0025], ["Ga", 0.6682, 0.3323, 0.9992], ["Ga", 0.8339, 0.6671, 0.9997], ["Ga", 0.833, 0.164, 0.9987], ["N", 0.1661, 0.6647, 0.0153], ["N", 0.334, 0.001, 0.0146], ["N", 0.168, 0.1701, 0.0147], ["N", 0.3356, 0.5038, 0.0126], ["N", 0.4976, 0.8302, 0.0144], ["N", 0.5029, 0.3361, 0.014], ["N", 0.6653, 0.665, 0.0138], ["N", 0.8317, 0.9995, 0.0157], ["N", 0.6706, 0.1674, 0.0154], ["N", 0.834, 0.5008, 0.014], ["N", 0.9976, 0.8322, 0.0156], ["N", 0.0, 0.3293, 0.0136], ["Ga", 0.1666, 0.6657, 0.0586], ["Ga", 0.3333, 0.0009, 0.0586], ["Ga", 0.1675, 0.1683, 0.0583], ["Ga", 0.3336, 0.5005, 0.0572], ["Ga", 0.4979, 0.8322, 0.059], ["Ga", 0.5008, 0.3338, 0.0578], ["Ga", 0.6663, 0.6646, 0.0587], ["Ga", 0.8341, 0.0017, 0.0594], ["Ga", 0.6682, 0.1677, 0.0587], ["Ga", 0.8335, 0.4997, 0.058], ["Ga", 0.9993, 0.8329, 0.059], ["Ga", 0.0003, 0.3325, 0.0577], ["N", 0.0, 0.5, 0.0729], ["N", 0.1667, 0.8333, 0.0729], ["N", 0.0, 0.0, 0.0729], ["N", 0.1667, 0.3333, 0.0729], ["N", 0.3333, 0.6667, 0.0729], ["N", 0.3333, 0.1667, 0.0729], ["N", 0.5, 0.5, 0.0729], ["N", 0.6667, 0.8333, 0.0729], ["N", 0.5, 0.0, 0.0729], ["N", 0.6667, 0.3333, 0.0729], ["N", 0.8333, 0.6667, 0.0729], ["N", 0.8333, 0.1667, 0.0729], ["Ga", 0.0, 0.5, 0.117], ["Ga", 0.1667, 0.8333, 0.117], ["Ga", 0.0, 0.0, 0.117], ["Ga", 0.1667, 0.3333, 0.117], ["Ga", 0.3333, 0.6667, 0.117], ["Ga", 0.3333, 0.1667, 0.117], ["Ga", 0.5, 0.5, 0.117], ["Ga", 0.6667, 0.8333, 0.117], ["Ga", 0.5, 0.0, 0.117], ["Ga", 0.6667, 0.3333, 0.117], ["Ga", 0.8333, 0.6667, 0.117], ["Ga", 0.8333, 0.1667, 0.117], ["N", 0.1667, 0.6667, 0.1315], ["N", 0.3333, 1.0, 0.1315], ["N", 0.1667, 0.1667, 0.1315], ["N", 0.3333, 0.5, 0.1315], ["N", 0.5, 0.8333, 0.1315], ["N", 0.5, 0.3333, 0.1315], ["N", 0.6667, 0.6667, 0.1315], ["N", 0.8333, 1.0, 0.1315], ["N", 0.6667, 0.1667, 0.1315], ["N", 0.8333, 0.5, 0.1315], ["N", 0.0, 0.8333, 0.1315], ["N", 1.0, 0.3333, 0.1315], ["Ga", 0.1667, 0.6667, 0.1756], ["Ga", 0.3333, 1.0, 0.1756], ["Ga", 0.1667, 0.1667, 0.1756], ["Ga", 0.3333, 0.5, 0.1756], ["Ga", 0.5, 0.8333, 0.1756], ["Ga", 0.5, 0.3333, 0.1756], ["Ga", 0.6667, 0.6667, 0.1756], ["Ga", 0.8333, 1.0, 0.1756], ["Ga", 0.6667, 0.1667, 0.1756], ["Ga", 0.8333, 0.5, 0.1756], ["Ga", 0.0, 0.8333, 0.1756], ["Ga", 1.0, 0.3333, 0.1756], ["N", 0.0, 0.5, 0.19], ["N", 0.1667, 0.8333, 0.19], ["N", 0.0, 0.0, 0.19], ["N", 0.1667, 0.3333, 0.19], ["N", 0.3333, 0.6667, 0.19], ["N", 0.3333, 0.1667, 0.19], ["N", 0.5, 0.5, 0.19], ["N", 0.6667, 0.8333, 0.19], ["N", 0.5, 0.0, 0.19], ["N", 0.6667, 0.3333, 0.19], ["N", 0.8333, 0.6667, 0.19], ["N", 0.8333, 0.1667, 0.19], ["Ga", 0.0, 0.5, 0.2341], ["Ga", 0.1667, 0.8333, 0.2341], ["Ga", 0.0, 0.0, 0.2341], ["Ga", 0.1667, 0.3333, 0.2341], ["Ga", 0.3333, 0.6667, 0.2341], ["Ga", 0.3333, 0.1667, 0.2341], ["Ga", 0.5, 0.5, 0.2341], ["Ga", 0.6667, 0.8333, 0.2341], ["Ga", 0.5, 0.0, 0.2341], ["Ga", 0.6667, 0.3333, 0.2341], ["Ga", 0.8333, 0.6667, 0.2341], ["Ga", 0.8333, 0.1667, 0.2341], ["N", 0.1667, 0.6667, 0.2485], ["N", 0.3333, 1.0, 0.2485], ["N", 0.1667, 0.1667, 0.2485], ["N", 0.3333, 0.5, 0.2485], ["N", 0.5, 0.8333, 0.2485], ["N", 0.5, 0.3333, 0.2485], ["N", 0.6667, 0.6667, 0.2485], ["N", 0.8333, 1.0, 0.2485], ["N", 0.6667, 0.1667, 0.2485], ["N", 0.8333, 0.5, 0.2485], ["N", 0.0, 0.8333, 0.2485], ["N", 1.0, 0.3333, 0.2485], ["H", 0.3333, 1.0, 0.2715], ["H", 0.1667, 0.1667, 0.2715], ["H", 0.3333, 0.5, 0.2715], ["H", 0.5, 0.8333, 0.2715], ["H", 0.6667, 0.6667, 0.2715], ["H", 0.6667, 0.1667, 0.2715], ["H", 0.8333, 0.5, 0.2715], ["H", 0.0, 0.8333, 0.2715], ["H", 1.0, 0.3333, 0.2715], ["O", 0.2402, 0.3692, 0.8399], ["O", 0.0927, 0.572, 0.8554], ["Zr", 0.43, 0.4767, 0.8607], ["Hf", 0.564, 0.8841, 0.6928], ["O", 0.6547, 0.5057, 0.7721], ["O", 0.0254, 0.0454, 0.7264], ["Zr", 0.7823, 0.2457, 0.8166], ["O", 0.3423, 0.1438, 0.6748], ["Hf", 0.5633, 0.837, 0.8936], ["Hf", 0.8534, 0.8567, 0.7031], ["Hf", 0.8639, 0.9986, 0.9299], ["O", 0.975, 0.4016, 0.7925], ["Zr", 0.1321, 0.9718, 0.7489], ["O", 0.3372, 0.1388, 0.7435], ["O", 0.2424, 0.7825, 0.8222], ["O", 0.5163, 0.6092, 0.8226], ["O", 0.8261, 0.6679, 0.9581], ["O", 0.4735, 0.0694, 0.9121], ["O", 0.027, 0.1261, 0.9014], ["O", 0.51, 0.9941, 0.9612], ["O", 0.9133, 0.2238, 0.8451], ["Hf", 0.635, 0.971, 0.7581], ["O", 0.6776, 0.804, 0.9319], ["O", 0.7088, 0.0288, 0.8011], ["Hf", 0.4217, 0.0903, 0.7072], ["Hf", 0.2887, 0.742, 0.7543], ["Hf", 0.2598, 0.21, 0.8131], ["O", 0.337, 0.0035, 0.8585], ["O", 0.4721, 0.799, 0.731], ["O", 0.469, 0.515, 0.7283], ["O", 0.9253, 0.8506, 0.7728], ["O", 0.9788, 0.0203, 0.6722], ["O", 0.3309, 0.1884, 0.9596], ["Hf", 0.4949, 0.5666, 0.7735], ["Zr", 0.3407, 0.3255, 0.9306], ["Hf", 0.5244, 0.2868, 0.7683], ["O", 0.4119, 0.1457, 0.8017], ["O", 0.5745, 0.665, 0.8842], ["O", 0.6708, 0.2348, 0.7782], ["Zr", 0.7867, 0.3085, 0.706], ["O", 0.9937, 0.792, 0.7227], ["Hf", 0.6397, 0.5041, 0.7015], ["O", 0.9786, 0.997, 0.9623], ["O", 0.8125, 0.1281, 0.9575], ["O", 0.532, 0.8704, 0.8502], ["O", 0.9377, 0.8678, 0.9093], ["O", 0.8439, 0.1887, 0.6758], ["O", 0.4862, 0.4867, 0.6731], ["Zr", 0.8953, 0.4632, 0.8825], ["O", 0.1137, 0.2268, 0.7871], ["O", 0.4834, 0.9889, 0.6719], ["O", 0.8189, 0.8673, 0.8365], ["Zr", 0.4967, 0.2056, 0.8771], ["O", 0.1389, 0.7859, 0.6711], ["O", 0.8476, 0.5077, 0.7245], ["O", 0.5201, 0.4178, 0.9005], ["O", 0.2031, 0.5978, 0.7184], ["O", 0.5787, 0.3046, 0.7228], ["Zr", 0.156, 0.5055, 0.9308], ["O", 0.1594, 0.0059, 0.7947], ["Hf", 0.983, 0.8737, 0.8181], ["O", 0.4393, 0.3111, 0.8458], ["O", 0.0173, 0.492, 0.9596], ["O", 0.6096, 0.0828, 0.7212], ["O", 0.7457, 0.9456, 0.7228], ["Zr", 0.035, 0.5864, 0.8127], ["Hf", 0.6426, 0.8271, 0.8208], ["O", 0.9997, 0.3687, 0.9008], ["O", 0.6805, 0.3557, 0.6732], ["O", 0.1894, 0.337, 0.7259], ["O", 0.839, 0.434, 0.8386], ["Zr", 0.1088, 0.369, 0.7643], ["Zr", 0.0583, 0.6546, 0.703], ["O", 0.8233, 0.5856, 0.9034], ["O", 0.3964, 0.6883, 0.6734], ["O", 0.3629, 0.7848, 0.9002], ["O", 0.4428, 0.9082, 0.7787], ["Hf", 0.1163, 0.0083, 0.8852], ["O", 0.2961, 0.5646, 0.7728], ["O", 0.2756, 0.4383, 0.8983], ["O", 0.9101, 0.6655, 0.8069], ["O", 0.1024, 0.0886, 0.8454], ["O", 0.2973, 0.1792, 0.8971], ["O", 0.155, 0.8253, 0.9616], ["O", 0.3138, 0.691, 0.9559], ["O", 0.8044, 0.6638, 0.6749], ["Hf", 0.667, 0.1635, 0.9325], ["O", 0.3951, 0.3632, 0.7846], ["O", 0.5997, 0.1593, 0.8423], ["O", 0.0809, 0.6725, 0.7652], ["O", 0.6147, 0.7831, 0.7764], ["O", 0.1898, 0.893, 0.9077], ["Hf", 0.8601, 0.6525, 0.7594], ["O", 0.7047, 0.2939, 0.8958], ["Zr", 0.0746, 0.2764, 0.8692], ["Hf", 0.3346, 0.8847, 0.9365], ["Hf", 0.2072, 0.7797, 0.8684], ["O", 0.171, 0.3482, 0.6715], ["O", 0.972, 0.4815, 0.676], ["Hf", 0.9929, 0.7391, 0.9291], ["O", 0.9327, 0.2771, 0.7311], ["O", 0.5098, 0.5011, 0.9553], ["O", 0.2681, 0.8918, 0.7282], ["O", 0.0546, 0.8241, 0.8571], ["O", 0.0802, 0.6352, 0.9077], ["O", 0.6751, 0.3062, 0.9594], ["O", 0.7306, 0.6792, 0.7282], ["Hf", 0.3242, 0.5045, 0.6991], ["Hf", 0.0194, 0.1969, 0.7002], ["O", 0.7127, 0.0273, 0.9046], ["Zr", 0.4339, 0.9937, 0.8199], ["Zr", 0.6625, 0.6085, 0.9223], ["O", 0.6921, 0.8356, 0.6711], ["O", 0.1969, 0.367, 0.9563]]}, "definitions": "The barrier for holes is the channel's valence edge less the insulator's, and that for electrons is the insulator's conduction edge less the channel's. By our own rule, the glass's valence edge passes over one filled level for every 20 anions, which in oxides usually puts it 0.2 to 0.7 eV under the highest, and with nitrogen can put it further. Its conduction edge passes over up to as many empty levels that are spread over fewer than ten atoms.", "run_times": ["r²SCAN and HSE06 on the channel's crystal (4 atoms): 11 s on 16 vCPUs (Intel Xeon).", "melt, quench and vibrations of the glass with PET-MAD, 6 runs (99 atoms): 1,323 to 3,395 s each on 4 vCPUs (AMD EPYC, Intel Xeon).", "r²SCAN relaxation of the glass in the DFT code, 6 runs (99 atoms): 97 to 280 s each on 16 vCPUs (AMD EPYC, Intel Xeon).", "levels of the glass in the DFT code, once with HSE06 and twice with dielectric-dependent PBE0, 6 runs (99 atoms): 339 to 911 s each on 16 vCPUs (AMD EPYC, Intel Xeon).", "melt and quench of the insulator on the channel with PET-MAD, 10 runs (282 atoms): 814 to 1,412 s each on 16 vCPUs (AMD EPYC, Intel Xeon).", "r²SCAN relaxation of the stack in the DFT code, 10 runs (372 atoms): 387 to 1,200 s each on 16 vCPUs (AMD EPYC, Intel Xeon)."]}